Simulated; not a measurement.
{"formula": "Sc8FeGa2", "space_group": "C2/m", "property": "orbital make-up of the electronic states", "method": {"name": "r²SCAN, with Löwdin's projections of the states", "program": "our DFT code", "known_error": "In our tests on 61 crystals, our DFT code and VASP agreed within 0.05 eV on a centre and 1 point on a share nine times in ten, but another choice of orbitals often changes a share by 10 to 60% of itself, and typically moves a centre by 0.1 eV, or by 0.3 for an early metal's d and 0.7 for a metal's p."}, "notes": ["Our DFT code projects the states on free atoms' orbitals, made orthogonal by Löwdin's method, and our own script averages over energy, so counts and shares are approximate.", "A shell's centre is the mean energy of the middle 80% of its filled states, over all its element's atoms, and its marks are the means around their 10% and 90% points. Its count includes its share of the bonds, so a formally empty shell has one too.", "Energies are from the Fermi level, and states are counted down to −12 eV, or −17 for Sc 3d, Ga 4s and Ga 4p. A shell may have gaps between its marks, so its centre is a mean and needn't be a level. Weight in a distant band can pull a mark far out, and the centre too.", "Densities of states are of both spins, and are converged to about 5%, except beside narrow peaks and in dips. Those at the Fermi level are averaged over about 0.1 eV, so beside a steep edge they take in its tail.", "The rest of the states lies in shells that aren't named, such as most elements' outer s, or in no orbital, as between the atoms. Most metals' empty p shells aren't projected on, so their neighbours' counts and shares take in part of that weight.", "The d shell of Sc is wide enough to take in part of the neighbours' states, so its weight in the filled states and at the Fermi level can be too high.", "The remaining notes are on the crystal's structure and ground state.", "r²SCAN puts the magnetic metals Cr, Fe and Co too low in energy beside many of their compounds, so one that has been made can seem unstable, most of all where that element is among its competing phases.", "r²SCAN can give a metal moments that are too large, or that the real one lacks, and can choose the wrong order."], "values": {"filled_shells": {"Sc 3d": {"electrons_per_atom": 1.9, "centre_eV": -1.37, "lower_mark_eV": -3.2, "upper_mark_eV": -0.3}, "Fe 3d": {"electrons_per_atom": 7.0, "centre_eV": -1.65, "lower_mark_eV": -2.3, "upper_mark_eV": -0.9}, "Ga 4s": {"electrons_per_atom": 1.3, "centre_eV": -6.6, "lower_mark_eV": -7.3, "upper_mark_eV": -4.3}, "Ga 4p": {"electrons_per_atom": 3.0, "centre_eV": -2.05, "lower_mark_eV": -3.6, "upper_mark_eV": -0.9}}, "states_at_the_fermi_level_per_eV_per_atom": 0.64, "mean_states_per_eV_per_atom_in_ranges_from_the_fermi_level": {"−1.5 to 0 eV": 0.91, "−0.3 to 0 eV": 0.69, "0 to 0.3 eV": 0.83, "0 to 1.5 eV": 1.21}, "shares_at_the_fermi_level_percent": {"Sc 3d": 80, "Fe 3d": 4, "Ga 4p": 4, "the rest": 11}, "states_at_the_fermi_level_per_eV_per_atom_of_its_element": {"Sc 3d": 0.71, "Fe 3d": 0.3, "Ga 4s": 0.01, "Ga 4p": 0.14}}, "structure": {"cell": {"a": 15.894, "b": 4.893, "c": 6.354, "beta": 112.9}, "sites": [["Sc", "4i", 0.0981, 0, 0.4162], ["Sc", "4i", 0.1486, 0, 0.9338], ["Sc", "4i", 0.304, 0, 0.7353], ["Sc", "4i", 0.4871, 0, 0.2224], ["Fe", "2a", 0, 0, 0], ["Ga", "4i", 0.3224, 0, 0.3114]], "relaxed_in": "r²SCAN", "starting_structure": "a calculated one from the Alexandria database"}, "ground_state": {"method": "r²SCAN", "program": "our DFT code", "energy_above_hull_meV_per_atom": 66, "magnetic_order": "ferrimagnetic"}, "notes_on_the_results": {"notes": ["Within 1.5 eV of the Fermi level the density of states, per eV and atom and averaged over about 0.1 eV, is highest (1.45) at +0.95 eV. Within 1.5 eV of the Fermi level it is lowest (0.55) at −0.45 eV."]}, "run_times": {"this_property": ["Our DFT code, r²SCAN single point with density of states (11 atoms, 384 k-points, 2,156-point k-mesh for the density of states, spin-polarised): 2.2 min on 16 vCPUs (AMD EPYC)."]}}